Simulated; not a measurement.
{"formula": "CuNiPdO4", "space_group": "Imma", "property": "magnetic ground state among collinear orders", "method": {"name": "r²SCAN+U (U = 3 eV on Cu and 2.4 eV on Ni)", "program": "dft", "known_error": "On oxides and halides with a U in our tests, it told rightly whether a magnet has a net moment or is an antiferromagnet in 158 of 184, missed measured ordered moments by 0.3 μB on average, and gave an order to 10 of 11 that really have none. Its competing phases and elements may have used any of our builds. Put on one zero, their energies agreed within 0.13 meV per atom in nine of ten, but about one magnetic run in fifty ended in another state."}, "notes": ["The moments are spins alone, and a site's is that within a sphere whose radius is about 0.4 of its atom's shortest bond.", "A label such as O1 counts that element's sites, in the structure's order.", "In our tests on ten oxides and oxychlorides of divalent Cu, the gap in r²SCAN with a U missed measured ones by 0.4 eV on average, and was from 1.0 too narrow to 0.4 too wide.", "Where Cu is beyond divalent, the gap and the moments can be false: r²SCAN with a U gave both to LaCuO₃, whose films are paramagnetic metals (Wang et al., arXiv:2504.07369, 2025)."], "caution": "Some of these results are doubtful; see the notes after them.", "structure": {"cell": {"a": 5.859, "b": 5.893, "c": 8.71}, "sites": [["Cu", "4e", 0, 0.25, 0.6455], ["Ni", "4c", 0.25, 0.25, 0.25], ["Pd", "4a", 0, 0, 0], ["O", "8h", 0, 0.0124, 0.2295], ["O", "8i", 0.233, 0.25, 0.0125]], "relaxed_in": "r²SCAN+U (U = 3 eV on Cu and 2.4 eV on Ni)", "starting_structure": "a calculated one from the Alexandria database"}, "values": {"magnetic_order": "antiferromagnetic", "kind_of_order_is_decided_in_this_method": false, "net_moment_μB_per_formula_unit": 0.0, "site_moments_μB": {"Cu": [0.59, -0.59], "Ni": [1.62, -1.62], "O1": [0.04, -0.04], "O2": [0.04, -0.04]}, "list_of_orders": [{"order": "the ground state's order (spins opposed in none of the Ni–Ni pairs at 2.94 Å, all of the Cu–Ni pairs at 3.41 Å, none at 3.76 Å and all of the Cu–Cu pairs at 3.89 Å)", "energy_meV_per_magnetic_atom": -63}, {"order": "Cu opposed to Ni (spins opposed in none of the Ni–Ni pairs at 2.94 Å, all of the Cu–Ni pairs at 3.41 Å, all at 3.76 Å and none of the Cu–Cu pairs at 3.89 Å)", "energy_meV_per_magnetic_atom": -61}, {"order": "spins opposed in all of the Ni–Ni pairs at 2.94 Å, half of the Cu–Ni pairs at 3.41 Å, half at 3.76 Å and all of the Cu–Cu pairs at 3.89 Å", "energy_meV_per_magnetic_atom": -44}, {"order": "parallel spins", "energy_meV_per_magnetic_atom": 0}]}, "ground_state": {"method": "r²SCAN+U", "program": "dft", "energy_above_hull_meV_per_atom": 25}, "notes_on_the_results": {"notes": ["By their coarse meshes of k-points, the list's energies can be several meV off.", "The magnetic order is undecided, since the lowest states are too close to rank with confidence. One of them has a net moment of 1.0 μB per formula unit, and the values are for another. Spins are parallel out to 2.93 Å, and opposed in all of the Cu–Ni pairs at 3.41 Å and in none of the Cu–Cu pairs at 3.45 Å. The spins form alternating (010) layers, 2.9 Å apart.", "This is the lowest state found from 13 collinear starts. The list's distances and energies, per Cu or Ni atom, are from rougher runs with fewer k-points, on the structure relaxed from parallel spins. With the two compared states relaxed and with the full k-points, this state lies 65 meV per Cu or Ni atom below parallel spins. The list leaves out further states, from −43 up.", "The electrons with a U may settle in several states, and this is the lowest that a search found in this cell."]}}